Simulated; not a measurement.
{"formula": "Y3Pd2Sn3", "space_group": "P-62m", "property": "Mössbauer parameters", "of": {"nucleus": "119Sn"}, "method": {"name": "r²SCAN", "program": "dft", "known_error": "In our tests its isomer shifts missed 27 measured ones by 0.12 mm/s on average, and its splittings were typically a quarter off, and too large for tin(II)."}, "notes": ["The parameters are for atoms at rest. Velocities are for the γ ray of 23.87 keV. The splitting has the sign of eQVzz, for the excited level's tabulated quadrupole moment Q of −132 mb (Stone, IAEA, INDC(NDS)-0833, 2021).", "The isomer shift is against CaSnO₃ or SnO₂, from the density at the nucleus by a straight line that is fitted to the measured shifts of 27 sites. How well it ranks similar crystals hasn't been tested.", "Spin–orbit coupling is left out, which can move the gradients at and beside Sn. In our tests it moved some heavy elements' by next to nothing, and Bi's in Bi₂Se₃ by over half."], "caution": "The crystal's structure or ground state is in some doubt; see the notes after the results.", "values": {"sites": {"Sn": {"isomer_shift_mm_per_s": 1.99, "quadrupole_splitting_mm_per_s": 0.95, "Vzz_1e21_V_per_m2": -11.3, "asymmetry": 0.31, "Vzz_axis": "at right angles to c"}}}, "structure": {"cell": {"a": 7.613, "c": 3.747}, "sites": [["Y", "3f", 0.399, 0, 0], ["Pd", "2d", "1/3", "2/3", 0.5], ["Sn", "3g", 0.7471, 0, 0.5]], "relaxed_in": "r²SCAN", "starting_structure": "a calculated one from the Alexandria database"}, "ground_state": {"method": "r²SCAN", "program": "dft", "energy_above_hull_meV_per_atom": 77, "magnetic_order": "none"}, "notes_on_the_results": {"notes": ["By Löwdin's projections, Sn's valence shell holds 1.42 s and 2.92 p electrons, of which the p orbital along the axis of Vzz holds 1.07 electrons, and the two across it 0.93 each on average. These counts move charge from anions to cations, so they compare only between sites with like neighbours, and to about 0.03 electron. In our tests an imbalance of under 0.2 electron followed the gradient poorly. In a few test crystals an s electron was worth about +3.6 mm/s of shift, and a p electron −0.4.", "The remaining notes are on the crystal's structure and ground state.", "Another structure of this formula, one built by analogy with a form of Y₃Pd₂Si₃, in space group Cmcm, lies 70 meV per atom below the crystal."]}, "run_times": {"this_property": ["r²SCAN single point with electric field gradients (8 atoms, 2,662 k-points): 28 s on 16 vCPUs (Intel Xeon).", "r²SCAN single point with electric field gradients (8 atoms, 1,377 k-points): 59 s on 4 vCPUs (Intel Xeon).", "r²SCAN single point (8 atoms, 637 k-points): 32 s on 4 vCPUs (Intel Xeon).", "Together these used 14 vCPU-minutes."]}}